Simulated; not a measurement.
{"formula": "Ca2Au3Ga4", "space_group": "Cmce", "property": "plasma frequency and Fermi velocity", "method": {"name": "r²SCAN", "program": "The DFT code and BoltzTraP2 26.3.1", "known_error": "In our tests on 28 metals, its plasma frequencies missed the measured ones by 13% in the median and were mostly too high, most of all in the magnets Fe and FeSn, at 1.7 and 2.6 times the measured."}, "notes": ["BoltzTraP2 interpolated the bands from 5018 irreducible k-points. The sums over the Fermi surface are at 300 K, without spin–orbit coupling. The plasma frequency is Drude's, unscreened. All electrons are taken to have one mean free path λ, which isn't calculated. Correlations that make electrons heavier are left out."], "values": {"plasma_frequency_eV": 4.24, "rms_fermi_velocity_1e5_m_per_s": 5.87, "resistivity_times_mean_free_path_1e-16_ohm_m2": 17.4, "lowest_plasma_frequency_eV": 3.62, "highest_plasma_frequency_eV": 4.81, "resistivity_times_mean_free_path_along_best_axis_1e-16_ohm_m2": 13.8, "resistivity_times_mean_free_path_along_worst_axis_1e-16_ohm_m2": 24.0}, "structure": {"cell": {"a": 5.823, "b": 15.615, "c": 7.787}, "sites": [["Ca", "8f", 0, 0.1067, 0.4047], ["Au", "4a", 0, 0, 0], ["Au", "8e", 0.25, 0.2677, 0.25], ["Ga", "8e", 0.25, 0.4353, 0.25], ["Ga", "8f", 0, 0.1782, 0.0164]], "relaxed_in": "r²SCAN", "starting_structure": "a calculated one from the Alexandria database"}, "ground_state": {"method": "r²SCAN", "program": "dft", "energy_above_hull_meV_per_atom": 85, "magnetic_order": "none"}, "notes_on_the_results": {"notes": ["The plasma frequency is 4.81 eV along a, 4.20 along c and 3.62 along b, with a root mean square of 4.24. On their own k-mesh, these sums have 0.39 states per eV and atom at the Fermi level.", "The resistivity times λ is 13.8 × 10⁻¹⁶ Ω m² along a, 17.3 along c and 24.0 along b, with a harmonic mean of 17.4."]}, "run_times": {"this_property": ["r²SCAN single point with band energies, 16 runs (18 atoms, 144 k-points): from 32 s (bands at 320 k-points) to 2.8 min (bands at 940 k-points) on 16 vCPUs, summing to 25 min.", "BoltzTraP2, band interpolation and Boltzmann transport, 5 runs (18 atoms, 9 bands): from 4 s (120 irreducible k-points) to 26 s (1,881 irreducible k-points) on 4 vCPUs (AMD EPYC), summing to 56 s.", "BoltzTraP2, band interpolation and Boltzmann transport (18 atoms, 9 bands, 5,018 irreducible k-points): 83 s on 32 vCPUs (AMD EPYC).", "Together these used 7.4 vCPU-hours."]}}